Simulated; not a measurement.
{"property": "adsorption energy", "adsorbate": "Hf(OMe)4", "adsorbate_name": "tetramethoxohafnium", "adsorbate_formula": "C4H12HfO4", "surface": "bare W(110)", "series": ["Adsorption of compounds of Hf on bare W(110), changing the ligands", "Adsorption of Hf(OMe)4 on the close-packed faces of bare metals, changing the metal", "Adsorption of Hf(OMe)4 on the metals, nitrides and oxides that meet in selective deposition, changing the surface"], "definition": "The energy of the slab with one adsorbate, less those of the relaxed clean slab and the free adsorbate, so that a negative one means binding. It has no zero-point, thermal or spin–orbit term.", "method": "Plane-wave PAW DFT, with a dipole correction and Gaussian smearing of 0.2 eV, extrapolated to none. r²SCAN+rVV10 relaxed the slabs at a cutoff of 570 eV with a Γ-centred 3×3 mesh. rev-vdW-DF2 and vdW-DF2 each relaxed the lowest structure and its references again, with no search of its own (so a looser form may be lower in it) and with the slab scaled to its own lattice, at 510 eV (570 for vdW-DF2). The free adsorbate is in a box, at Γ with 0.01 eV of smearing, relaxed from a conformer that the learned potential OrbMol chose. The DFT code's cutoffs are the middle of a smooth edge, and its single points have its search for lower electronic states. The slab's runs have no spin.", "slab": "The slab was cut from the bulk crystal, with 4 atomic layers. The lowest 2 are held at the bulk's places. Its cell has 64 W, and one adsorbate on one side, which is 0.88 per nm².", "search": "The learned potential PET-MAD with D3 and another learned potential proposed poses from 240 starts and 48 further moves. DFT took a few steps in 10 trials, and went on to relax 2. The search was for the whole molecule, and didn't look for its reactions, whose products may lie much lower. Starts were put in contact, so a barrier may lie between the gas and a structure here.", "known_errors": "Against 16 measured energies of NH₃ and small organic molecules on Cu, Ag, Au and Pt, r²SCAN+rVV10 failed our check. It missed them by 0.22 eV on average (31% of their mean), always binding too strongly, and changes between like cases by 0.22 eV (42%). The other methods' errors in the energies were 11% in rev-vdW-DF2, 34% in vdW-DF2 and 55% in RPBE (4 cases). None of those adsorbates had Hf. Against the RPA on its own structures, on Cu, Ru, Mo and TiN, r²SCAN+rVV10 bound molecules more strongly by 0.42 eV on average (44%, in 38 cases), and atoms and radicals by 0.45 eV (12%, in 17). rev-vdW-DF2 did so by 21% and 13%. In 70 random cases, two searches that were at least as thorough as this one differed by over 0.05 eV in five (by up to 1.2 eV, or about 50%), and in a sixth only one of them found a minimum with the molecule whole. So a lower structure is missed in a few per cent or more. In 25 cases, 1.3 to 2 times the area moved the energy by 0.02 eV on average (1%), and 0.19 at most. On ten metallic faces two more held layers moved CO's and O's energies by 0.06 eV on average (2%), and by 0.13 at most.", "notes": ["The energies count from a single molecule, but its vapour can be largely dimers or larger clusters, from which it would bind less strongly."], "adsorption_energy_eV": {"r²SCAN+rVV10": -3.75, "rev-vdW-DF2": -3.25, "vdW-DF2": -2.28}, "agreement": "The 3 functionals agree on the sign. They span 1.47 eV, or 39% of r²SCAN+rVV10's value.", "log10_of_the_desorption_rate_per_s": {"about": "Only an estimate, which takes the binding energy for the barrier. Its prefactor of 1e16 per second is assumed, and could be off by two or three powers of ten. Each 0.1 eV of error in the energy is about another, and r²SCAN+rVV10 mostly binds too strongly, so the true rate is probably higher, and may lie outside the range. A reaction may come first.", "150 °C": {"r²SCAN+rVV10": -29, "range_over_the_functionals": [-29, -11]}, "300 °C": {"r²SCAN+rVV10": -17, "range_over_the_functionals": [-17, -4]}}, "in_r²SCAN+rVV10": {"geometry": {"about": "A bond here is a distance within 0.4 Å of the sum of two covalent radii, or 0.3 Å with H.", "binding": "Its Hf is bonded to 1 W of the surface; 3 of its O are each bonded to 1 W of the surface.", "bonds_to_the_surface": {"adsorbate Hf (which had bonds to 4 O) to surface W": {"ang": [2.76], "bond_index_ICOBI": [0.62]}, "adsorbate O (which had bonds to 1 C and 1 Hf) to surface W": {"ang": [2.09, 2.1, 2.1], "bond_index_ICOBI": [0.46, 0.44, 0.45]}}, "height_of_its_lowest_O_over_the_outermost_W_ang": 2.17, "its_most_changed_bonds_free_and_adsorbed_ang": {"Hf–O": [[1.916, 2.133], [1.916, 2.133], [1.916, 2.106], [1.916, 1.919]], "C–O": [[1.391, 1.423], [1.392, 1.424], [1.391, 1.42], [1.392, 1.4]]}, "largest_move_in_the_slab_but_for_H_ang": {"W": 0.18}, "shortest_distance_to_its_periodic_images_ang": 4.2}, "parts_of_the_energy_eV": {"straining_the_slab": 0.55, "straining_the_adsorbate": 3.26, "between_its_periodic_images_without_the_slab": -0.02, "joining_the_two_in_those_shapes": -7.54}, "rVV10's_term_within_the_whole_eV": -0.98, "bader_charges_e": {"net_on_the_adsorbate's_atoms": -0.48, "at_its_closest_bonds_before_and_after": {"adsorbate Hf (which had bonds to 4 O)": [2.65, 2.21], "adsorbate O (which had bonds to 1 C and 1 Hf)": [-1.27, -1.23], "surface W": [-0.06, -0.35]}}, "dipole_of_the_free_adsorbate_debye": 0.01, "work_function_clean_and_covered_eV": [4.99, 3.68], "d_band_centre_of_the_clean_site_from_the_fermi_level_eV": {"W": 0.0}, "other_relaxed_structures": [{"binding": "3 of its O are each bonded to 1 W of the surface; its Hf is bonded to 1 W of the surface.", "closest_bonds": ["adsorbate O (which had bonds to 1 C and 1 Hf) to surface W, 2.15 Å", "adsorbate O (which had bonds to 1 C and 1 Hf) to surface W, 2.15 Å"], "energy_from_the_same_zero_eV": -3.23}], "structure": {"about": "In Å, from the slab's nearest atom, with z along the outward normal.", "cell_ang": [[10.951, 0.0, 0.0], [-3.65, 10.325, 0.0], [0.0, 0.0, 31.0]], "adsorbate": ["Hf -1.59 1.64 2.23", "C -3.90 -0.44 2.85", "O -2.82 -0.06 2.01", "H -3.62 -0.27 3.89", "H -4.79 0.16 2.61", "H -4.12 -1.50 2.69", "C -0.04 -1.02 2.97", "O -0.14 0.09 2.08", "H 0.91 -1.54 2.79", "H -0.07 -0.65 4.00", "H -0.86 -1.72 2.80", "C -4.08 3.48 2.99", "O -3.53 2.52 2.09", "H -3.71 4.48 2.75", "H -3.79 3.22 4.01", "H -5.17 3.48 2.89", "C -0.46 3.65 4.54", "O -1.01 2.62 3.77", "H 0.06 3.24 5.41", "H 0.25 4.23 3.95", "H -1.25 4.33 4.89"], "nearest_atoms_of_the_slab": ["W 0.00 0.00 0.00", "W -2.81 -0.07 -0.09", "W -3.66 2.60 -0.01", "W -0.88 2.63 -0.25", "W -5.53 -0.03 -0.21", "W -4.58 5.15 -0.19", "W -4.60 -2.62 -0.21", "W 0.89 -2.61 -0.18", "W -1.85 -2.63 -0.21", "W -6.42 2.56 -0.18", "W -1.85 5.16 -0.18", "W 2.72 -0.01 -0.19", "W 1.82 2.57 -0.18"]}}, "as_the_other_functionals_relaxed_it": {"rev-vdW-DF2": {"lattice_longer_by_percent": 0.3, "bond_from_its_Hf_to_W_ang": 2.76}, "vdW-DF2": {"lattice_longer_by_percent": 2.7, "bond_from_its_Hf_to_W_ang": 2.84}}, "orbital_levels_from_the_vacuum_eV": {"about": "An empty level within 1.2 eV of the vacuum is left out.", "r²SCAN+rVV10": {"free_adsorbate": {"highest_filled": -6.27}}}, "runs_below": "They are those on the slab with its adsorbate, and any that ran out of memory. The references' had like inputs, and are left out with their warnings. The first steps were stopped after six on purpose, which the DFT code can call a failure.", "run_times": ["run in the DFT code that needed more memory, 2 runs: 59 to 133 s each on 8 vCPUs (AMD EPYC).", "relaxations with a learned potential, and not DFT (85 atoms): 47 s on one shared H100.", "search for poses with the learned potential PET-MAD-S 1.6.0 and D3 (85 atoms): 1,711 s on 16 vCPUs (AMD EPYC).", "r²SCAN+rVV10 first steps from several poses in the DFT code, 3 runs (85 atoms): 1,177 to 2,907 s each on 8 vCPUs (AMD EPYC).", "r²SCAN+rVV10 relaxation, 2 runs (85 atoms): 240 to 2,173 s each on 8 vCPUs (AMD EPYC).", "r²SCAN+rVV10 single point, 2 runs (85 atoms): 319 to 523 s each on 16 vCPUs (AMD EPYC).", "rev-vdW-DF2 relaxation (85 atoms): 1,354 s on 8 vCPUs (AMD EPYC).", "rev-vdW-DF2 single point (85 atoms): 101 s on 16 vCPUs (AMD EPYC).", "vdW-DF2 relaxation (85 atoms): 753 s on 16 vCPUs (AMD EPYC).", "vdW-DF2 single point (85 atoms): 146 s on 16 vCPUs (AMD EPYC)."]}